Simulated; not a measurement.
{"formula": "MoNi9Ge2", "space_group": "P4/mmm", "property": "relaxed structure and formation energy", "method": {"name": "r²SCAN", "program": "dft", "known_error": "On alloys and other crystals with few anions or none in our tests, it missed measured formation enthalpies by 0.05 eV per atom and volumes by 1.5% on average. Its competing phases and elements may have used any of our builds. Put on one zero, their energies agreed within 0.13 meV per atom in nine of ten, but about one magnetic run in fifty ended in another state."}, "notes": ["A learned potential took the relaxation's first steps, and DFT finished it. No distortion of lower symmetry was looked for, except any that an order of spins or orbitals brings, so the crystal may be unstable against one.", "The hull is built from a list of measured and predicted phases of these elements, in the same method. Most of those were relaxed by a learned potential and then loosely by DFT, which in a few left the potential's cell as it was.", "In our tests the cohesive energies of 22 transition metals missed by 0.4 eV per atom on average, and a compound carries its elements' errors in proportion.", "The states at the Fermi level are averaged over about 0.1 eV.", "A label such as Ni1 counts that element's sites, in the structure's order.", "The formation energy is relative to bcc Mo, ferromagnetic fcc Ni and diamond Ge.", "Our list of phases has no other structure of this formula, so none was compared."], "structure": {"cell": {"a": 3.554, "c": 10.677}, "sites": [["Mo", "1a", 0, 0, 0], ["Ni", "1c", 0.5, 0.5, 0], ["Ni", "2e", 0, 0.5, 0.5], ["Ni", "2h", 0.5, 0.5, 0.3336], ["Ni", "4i", 0, 0.5, 0.1676], ["Ge", "2g", 0, 0, 0.3386]], "relaxed_in": "r²SCAN", "before_relaxation": {"source": "a calculated one from the Alexandria database", "space_group": "P4/mmm", "cell": {"a": 3.595, "c": 10.811}, "sites": [["Mo", "1a", 0, 0, 0], ["Ni", "1c", 0.5, 0.5, 0], ["Ni", "2e", 0, 0.5, 0.5], ["Ni", "2h", 0.5, 0.5, 0.3332], ["Ni", "4i", 0, 0.5, 0.1669], ["Ge", "2g", 0, 0, 0.3389]]}}, "values": {"formation_energy_eV_per_atom": -0.141, "energy_above_hull_meV_per_atom": 40, "cohesive_energy_eV_per_atom": 4.75, "band_gap_eV": 0.0, "states_at_fermi_level_per_eV_per_atom": 0.79, "unenhanced_sommerfeld_coefficient_mJ_per_K2_per_mol_of_atoms": 1.86, "density_g_per_cm3": 9.48, "volume_Å3_per_atom": 11.24, "magnetic_order": "none", "dimensions_of_bonding": 3, "is_polar": false, "nearest_neighbours_Å": {"Ni–Ge": 2.48, "Mo–Ni": 2.51, "Ni–Ni": 2.51}, "neighbours": {"Mo": "12 Ni (4 at 2.51 and 8 at 2.52 Å) [cuboctahedron]", "Ni1": "4 Mo at 2.51 Å and 8 Ni at 2.52 Å [cuboctahedron]", "Ni2": "4 Ge at 2.48 Å and 8 Ni at 2.51 Å [cuboctahedron]", "Ni3": "8 Ni at 2.51 Å and 4 Ge at 2.51 Å [cuboctahedron]", "Ni4": "8 Ni (6 at 2.51 and 2 at 2.52 Å), 2 Mo at 2.52 Å and 2 Ge at 2.55 Å [cuboctahedron]", "Ge": "12 Ni (4 at 2.48, 4 at 2.51 and 4 at 2.55 Å) [cuboctahedron]"}, "shortest_distances_of_other_pairs_Å": {"Ge–Ge": 3.45, "Mo–Mo": 3.55, "Mo–Ge": 3.62}, "lowest_mixture_of_other_formulas": [{"formula": "Ni3Ge", "space_group": "Pm-3m", "share_of_atoms": 0.667, "formation_energy_eV_per_atom": -0.244, "structure_is_from": "the Materials Project"}, {"formula": "MoNi3", "space_group": "Pmmn", "share_of_atoms": 0.333, "formation_energy_eV_per_atom": -0.054, "structure_is_from": "the Materials Project"}], "energy_above_that_mixture_meV_per_atom": 40}, "notes_on_the_results": {"notes": ["No lower state came from starting with parallel or opposed spins. The first, coarse run had moments, which died in the relaxation."]}, "run_times": {"relaxation_and_ground_state": ["The learned potential PET-OMat, first guess at the structure, which DFT may not use (12 atoms): 7 s on 4 vCPUs (AMD EPYC).", "r²SCAN single point, 6 runs (12 atoms): from 11 s (256 k-points, light settings) to 47 s (256 k-points, spin-polarised, light settings) on 4 vCPUs (Intel Xeon), summing to 2.6 min.", "r²SCAN single point, 4 runs (24 atoms, 128 k-points, spin-polarised, light settings): 12 to 36 s each on 16 vCPUs (Intel Xeon), summing to 85 s.", "r²SCAN relaxation, 2 runs (12 atoms, 288 k-points, spin-polarised, 6 steps): 29 to 48 s each on 16 vCPUs (Intel Xeon).", "r²SCAN single point with band energies (12 atoms, 324 k-points, bands at 175 k-points): 17 s on 16 vCPUs (Intel Xeon).", "Together these used 59 vCPU-minutes."]}}